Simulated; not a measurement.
{"formula": "NpSb3S6", "space_group": "P2_1/m", "property": "magnetic ground state among collinear orders", "method": {"name": "r²SCAN+rVV10", "program": "dft", "known_error": "On compounds of Ce, Yb and the actinides in our tests, it told rightly whether a magnet has a net moment or is an antiferromagnet in 29 of 41, and gave moments to 30 of 43 that have no magnetic order."}, "notes": ["The moments are spins alone, and a site's is that within a sphere whose radius is about 0.4 of its atom's shortest bond.", "The values with spin–orbit coupling rest on a further run, with no atom moved and the spins started along c. All the others leave it out. A small change in an actinide's spin doesn't show that the coupling matters little.", "A partly filled 5f shell has several states in r²SCAN, and a calculation can end in one that is up to 0.1 eV per atom above the lowest, with another gap and another ranking of the magnetic orders.", "The moments on neptunium are the spins alone, without the orbital moment, which opposes the spin and is usually as large or larger. The real moments on neptunium, and their order, may be quite different, or they may vanish.", "r²SCAN puts the filled 5f levels of neptunium too high and the empty ones too low, so the real gap may be much wider than r²SCAN's.", "The ground state's band edges weren't searched for again with spin–orbit coupling, so its gap with that may be too wide. The ground state's two gaps alone don't show whether spin–orbit coupling has inverted the bands.", "With spin–orbit coupling a gap in r²SCAN+rVV10 is usually too narrow, unless the bands are inverted, so it needn't be nearer the real one than the gap without."], "caution": "Some of these results are doubtful; see the notes after them.", "structure": {"cell": {"a": 11.242, "b": 3.85, "c": 11.606, "beta": 98.85}, "sites": [["Np", "2e", 0.1831, 0.25, 0.0245], ["Sb", "2e", 0.3383, 0.25, 0.4112], ["Sb", "2e", 0.5766, 0.25, 0.1645], ["Sb", "2e", 0.9775, 0.25, 0.6994], ["S", "2e", 0.1197, 0.25, 0.4442], ["S", "2e", 0.2751, 0.25, 0.7927], ["S", "2e", 0.6242, 0.25, 0.4463], ["S", "2e", 0.6209, 0.25, 0.9638], ["S", "2e", 0.7913, 0.25, 0.7858], ["S", "2e", 0.9558, 0.25, 0.1167]], "relaxed_in": "r²SCAN+rVV10", "starting_structure": "a calculated one from the Alexandria database"}, "values": {"magnetic_order": "antiferromagnetic", "kind_of_order_is_decided_in_this_method": false, "net_moment_μB_per_formula_unit": 0.0, "site_moments_μB": {"Np": [3.64, -3.64]}, "with_spin_orbit": {"sizes_of_spin_moments_μB": {"Np": 3.49}}, "without_it_on_the_same_k_points": {"sizes_of_spin_moments_μB": {"Np": 3.64}}, "list_of_orders": [{"order": "the ground state's order (spins opposed in none of the Np–Np pairs at 3.85 Å, all at 4.50 Å, all at 7.49 Å and all at 11.61 Å)", "energy_meV_per_magnetic_atom": -0.5}, {"order": "spins opposed in none of the Np–Np pairs at 3.85 Å, all at 4.50 Å, none at 7.49 Å and none at 11.61 Å", "energy_meV_per_magnetic_atom": -0.2}, {"order": "spins opposed in none of the Np–Np pairs at 3.85 Å, none at 4.50 Å, all at 7.49 Å and none at 11.61 Å", "energy_meV_per_magnetic_atom": -0.2}, {"order": "spins opposed in none of the Np–Np pairs at 3.85 Å, none at 4.50 Å, all at 7.49 Å and all at 11.61 Å", "energy_meV_per_magnetic_atom": -0.2}, {"order": "parallel spins", "energy_meV_per_magnetic_atom": 0}, {"order": "spins opposed in all of the Np–Np pairs at 3.85 Å, half at 4.50 Å, half at 7.49 Å and all at 11.61 Å", "energy_meV_per_magnetic_atom": 14.0}]}, "ground_state": {"method": "r²SCAN+rVV10", "program": "dft", "energy_above_hull_meV_per_atom": 14}, "notes_on_the_results": {"notes": ["By their coarse meshes of k-points, the list's energies can be several meV off.", "The magnetic order is undecided, since the lowest states are too close to rank with confidence. One of them has a net moment of 4.0 μB per formula unit, and the values are for another. Spins are parallel out to 3.85 Å, and opposed in all of the Np–Np pairs at 4.50 Å.", "This is the lowest state found from 11 collinear starts. The list's distances and energies, per Np, are from rougher runs with fewer k-points, on the structure relaxed from parallel spins. With the full k-points, and relaxed only where that promised a gain, this state lies 0.3 meV per Np below parallel spins. Relaxing this order promised next to no gain, so its structure is the one to which the parallel start relaxed. The gap depends on the order: in r²SCAN+rVV10 and on the same k-points, another state, with a net moment of 4.0 μB per formula unit, has a gap that is 0.12 eV narrower. The list leaves out further states, from −0.1 up."]}}